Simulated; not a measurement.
{"property": "capture of carriers at a defect's level", "host": "monoclinic HfO₂", "formula": "HfO2", "space_group": "P2_1/c", "defect": "Sn on a site of Hf next to an interstitial H", "symbol": "Sn_Hf–H_i", "level": "(-1/-2)", "method": "Every value is calculated by DFT, and not measured, in our plane-wave PAW DFT code. Each is under its method's name: the screened hybrid HSE06; DD-r²SCAN, which is r²SCAN with a share of 1/ε∞ = 0.22 of unscreened exact exchange; the middle-range hybrid HISS; or plain r²SCAN, whose gap is too narrow. The cell has 144 sites, on r²SCAN's lattice, with one mean-value k-point and smooth cutoffs centred on 510 eV (HSE06 and HISS) and 540 eV (DD-r²SCAN and r²SCAN). Each charge's start came from a search of many sites, shapes and spins in r²SCAN and HSE06, on an earlier build. HSE06 relaxed those starts. To find two states that a downhill path joins, one charge's structure is then given the other charge and relaxed. Each method relaxed both states at those spins, and followed each along the line through the minima, with closed shells kept unpolarised. Lower electronic states were searched for at both minima's structures, and not at the other points. The points take a looser SCF tolerance than the default, which moved a test's energy by under 0.2 meV. Where the carrier leaves its orbital on the defect, the difference of the two curves is extended as a straight line. Levels have Kumagai and Oba's correction (Phys. Rev. B 89, 195205), and count from that method's own band edges. The ions beyond the cell are added, as a second vibration that a point charge displaces, to the relaxation energies, Huang–Rhys factors, light, barriers and cross-sections. Cross-sections follow Alkauskas, Yan and Van de Walle (Phys. Rev. B 90, 075202), on each method's anharmonic curves. All take HSE06's electron–phonon coupling with the bands within 26 meV of the edge, uncorrected for the cell's charge, and a point charge's Sommerfeld factor at HSE06's harmonic mean mass. That analysis is by our own code. There is no spin–orbit coupling, dispersion term, vibrational entropy or narrowing of the gap by vibrations.", "lab_check": {"result": "This kind missed most of the marks that were set before it was compared with measurements. Only its levels passed. The figures are HSE06's, mostly for Si, Ge and GaN, and no gate oxide or silicon nitride was checked.", "levels": "Passed in HSE06 and DD-r²SCAN, and missed in the other two. 55 of 57 were found, and missed by 0.13 eV on average (10% of the gap), and by up to 0.67. DD-r²SCAN's missed by 0.13, HISS's by 0.18 and r²SCAN's by 0.28. Differences within a host missed by 0.14 eV, which is 90% of their mean size, though those over 0.2 eV had the right sign in 93% of pairs. The only three in oxides (Ga₂O₃ and ZnO) were all about 0.4 eV too shallow (34 to 71% of their depth). HSE06's gaps of GaN and AlN are 8% too narrow, and the other hybrids' 5 to 16% too wide. Oxides' gaps may be further off.", "relaxation_energies": "Missed. 20 were too large by 0.17 eV on average (53% of the measured mean), as an offset and not a factor, and the other hybrids' were larger still. In GaN about 0.07 eV of that comes from how the measured ones are defined. Changes within a host were good to 28%, and those over 0.1 eV had the right sign in 96% of pairs. Ten phonon energies were 37% too low, largely as they leave out the ions beyond the cell.", "light": "Missed. All 16 energies were too low, by 0.45 eV on average (17%; DD-r²SCAN's missed by 12% and HISS's by 11%) and by up to 1.3 in ZnO, though changes over 0.2 eV within a host all had the right sign. Ten widths in GaN were within 11% on average, but their order was unreliable.", "cross_sections": "Missed badly. 30 of 44 got a value. The 16 that release under three times their relaxation energy were off by a median factor of 10, and by up to 10⁵. The other 14 were off by a median factor of about 6,000, and by up to 10¹⁰ or more, nearly all too low, as were all 7 at attractive centres.", "barriers": "Missed. The cross-sections' own had a value for only 11, which missed by 0.02 eV on average, or as much as their size. Of the 16 classical barriers on the curves, 8 were under 0.1 eV, and the rest were 0.12 to 2.3 eV. So a high barrier or a small cross-section here doesn't show that the real capture is slow."}, "known_error": "A random sample, of 69 levels of 25 defects, was repeated in HSE06 in a cell about twice as large, at one k-point. In gaps over 2 eV the levels moved by 0.3% of the gap on average, the relaxation energies by 1.5% of their mean and the barriers by 5% of theirs. In narrower gaps those were 1.3%, 7% and 27%, the last mostly in a few cases. Cross-sections typically moved under twofold, but at worst by over 10⁵ (in Ge). By the later, fuller set of those repeats, about one in nine distances between the minima, and one in seven Huang–Rhys factors, moved by 10% or more. Searching 26 crossings in all coordinates changed their barriers by about 20% of their mean, and lowered 5 by over 0.1 eV. In a small cell, VASP's HSE06 repeated 172 sums of the two relaxation energies to 0.3% of their mean in the wider gaps, and to 0.5% in the narrower. In one more it ended in another electronic state, and was 55% higher. A barrier that rests on an extended curve is rough. Searching 61 defects again, with three times the random moves, found a lower state at 7 of their 183 stable charges (4%).", "definitions": "Q is the mass-weighted distance along the straight line from the higher charge's minimum (x = 0) to the lower's (x = 1). A charge's relaxation energy is its energy at the other's structure above its own minimum. Its phonon energy is from the cell's curvature along Q about that minimum, and its Huang–Rhys factor counts the phonons in its relaxation. A barrier on the curves is the least classical energy at which the two states meet, with the carrier at its band's edge. Tunnelling or a crossing off the line can make a real activation energy far lower, and a repulsive centre's field adds to it. Marcus's is (released − λ)²/4λ, for the mean relaxation energy λ, where the two are within twofold. A capture is inverted if it releases more than the final charge's relaxation energy. Light's energies are vertical ones, between the level and that band's edge. They're given where they lie in the gap and both charges keep the carrier on the defect, and don't show that it glows. A width is at half height, for a Gaussian. It takes one vibration along the line for all those in the cell, and so is narrower than they would give wherever soft and stiff ones both take part. A cross-section is for direct capture by many phonons alone, into one final structure, and is the coefficient over √(3kT/m), with the density-of-states mass. It leaves out capture through excited or hydrogen-like states, other vibrations, Auger capture and light, so a real one can be far larger. The carrier is taken to be in its band, though many oxides trap holes by themselves. A host's atom between the sites, with an empty site beside it, has sometimes just swung aside by about 1 Å, with its bonds whole. A small v is a vacancy.", "notes_with_values_in_HSE06_unless_they_name_another_method": ["In this host HSE06 traps a hole with no defect, about 0.11 eV from its band's edge. So a defect binds one only by as much as its level is deeper than that.", "Some of these results are doubtful; see the notes after them."], "band_gap_eV": {"HSE06": 5.72, "DD-r²SCAN": 6.58, "HISS": 6.58, "r²SCAN": 4.59}, "level_above_valence_band_eV": {"HSE06": 5.21, "DD-r²SCAN": 5.78, "HISS": 6.0, "r²SCAN": 4.41}, "distance_between_the_minima_u½Å": {"HSE06": 2.11, "DD-r²SCAN": 2.27, "HISS": 2.35, "r²SCAN": 1.96}, "longest_move_of_an_atom_Å": {"HSE06": 0.22, "DD-r²SCAN": 0.24, "HISS": 0.26, "r²SCAN": 0.19}, "part_of_each_relaxation_energy_from_ions_beyond_the_cell_eV": 0.28, "states": [{"charge": -1, "net_spin_μB": 0, "structure_in_HSE06": "One H lies between the sites, with 3 Hf at 2.02 to 2.30 Å and 4 O at 2.12 to 2.31 Å. One Sn lies on a 7-fold site of Hf, with 7 O at 2.00 to 2.40 Å. Those two atoms are 4.12 Å apart.", "relaxation_energy_eV": {"HSE06": 1.33, "DD-r²SCAN": 1.45, "HISS": 1.54, "r²SCAN": 1.17}, "phonon_energy_meV": {"HSE06": 48, "DD-r²SCAN": 48, "HISS": 49, "r²SCAN": 47}, "Huang_Rhys_factor": {"HSE06": 25.0, "DD-r²SCAN": 28.0, "HISS": 29.0, "r²SCAN": 22.0}}, {"charge": -2, "net_spin_μB": 1, "structure_in_HSE06": "One H lies between the sites, with 2 Hf at 1.97 to 2.04 Å and 4 O at 2.13 to 2.26 Å. One Sn lies on a 7-fold site of Hf, with 7 O at 2.08 to 2.49 Å. Those two atoms are 4.20 Å apart.", "relaxation_is_a_rough_one_from_an_extended_curve_in": "HSE06, DD-r²SCAN, HISS and r²SCAN", "relaxation_energy_eV": {"HSE06": 1.06, "DD-r²SCAN": 1.13, "HISS": 1.23, "r²SCAN": 0.83}, "phonon_energy_meV": {"HSE06": 40, "DD-r²SCAN": 39, "HISS": 40, "r²SCAN": 38}, "Huang_Rhys_factor": {"HSE06": 23.0, "DD-r²SCAN": 25.0, "HISS": 27.0, "r²SCAN": 18.0}}], "electron_capture": {"reaction": "Sn_Hf–H_i(-1) + e⁻ → Sn_Hf–H_i(-2)", "centre": "repulsive", "energy_released_eV": {"HSE06": 0.51, "DD-r²SCAN": 0.8, "HISS": 0.58, "r²SCAN": 0.17}, "barrier_rests_on_an_extended_curve_in": "HSE06 and DD-r²SCAN", "barrier_on_the_curves_eV": {"HSE06": 0.09, "DD-r²SCAN": 0.03}, "Marcus's_barrier_eV": {"HSE06": 0.1, "DD-r²SCAN": 0.05, "HISS": 0.12, "r²SCAN": 0.17}, "absorbed_light_that_frees_the_carrier_eV": {"HSE06": 1.85, "DD-r²SCAN": 2.26, "HISS": 2.12, "r²SCAN": 1.34}, "direct_multiphonon_cross_section_at_300_K_cm²": {"HSE06": 1.8e-17, "DD-r²SCAN": 1.5e-16, "HISS": 9e-18, "r²SCAN": 7.7e-19}, "its_range_among_the_hybrids_in_decades": 1.2, "in_HSE06": {"coupling_eV_per_u½Å": 0.058, "coupling_taken_at": "Sn_Hf–H_i(-2)", "Sommerfeld_factor_at_300_K": 0.009, "coefficient_at_300_K_cm³_per_s": 1.6e-10, "cross_section_cm²": {"150 K": 2.3e-18, "450 K": 5.2e-17}, "its_activation_energy_near_300_K_eV": 0.07}}, "hole_capture": {"reaction": "Sn_Hf–H_i(-2) + h⁺ → Sn_Hf–H_i(-1)", "centre": "attractive", "energy_released_eV": {"HSE06": 5.21, "DD-r²SCAN": 5.78, "HISS": 6.0, "r²SCAN": 4.41}, "barrier_on_the_curves_eV": {"HSE06": "over 2.5", "DD-r²SCAN": "over 2.5", "HISS": "over 2.5", "r²SCAN": "over 2.5"}, "Marcus's_barrier_eV": {"HSE06": "over 2.5", "DD-r²SCAN": "over 2.5", "HISS": "over 2.5", "r²SCAN": "over 2.5"}, "emitted_light_eV": {"HSE06": 3.87, "DD-r²SCAN": 4.32, "HISS": 4.46, "r²SCAN": 3.24}, "its_width_at_0_K_eV": {"HSE06": 0.61, "DD-r²SCAN": 0.63, "HISS": 0.64, "r²SCAN": 0.59}, "doubts_on_the_cross_section": "In HSE06 the capture releases over three times its relaxation energy, where one vibration gives far too little, and other routes usually take over. The coupling along the line is very weak, as it is where symmetry forbids it, so other vibrations, or a band just past the edge, may carry the capture. An attractive centre often captures much faster through its hydrogen-like states.", "direct_multiphonon_cross_section_at_300_K_cm²": {"HSE06": "under 1e-24", "DD-r²SCAN": "under 1e-24", "HISS": "under 1e-24", "r²SCAN": "under 1e-24"}, "in_HSE06": {"coupling_eV_per_u½Å": 0.0023, "coupling_taken_at": "Sn_Hf–H_i(-2)", "Sommerfeld_factor_at_300_K": 30.0}}, "agreement_between_methods": {"the_level_lies": {"in the gap's upper half": "HSE06, DD-r²SCAN, HISS and r²SCAN"}, "the_lower_barrier_on_the_curves_is": {"the electron's": "HSE06, DD-r²SCAN, HISS and r²SCAN"}, "the_electron's_capture_is": {"not inverted": "HSE06, DD-r²SCAN, HISS and r²SCAN"}, "the_hole's_capture_is": {"inverted": "HSE06, DD-r²SCAN, HISS and r²SCAN"}, "range_of_λ_among_the_hybrids_as_percent_of_its_mean": 15}, "atoms_in_HSE06": {"orbital_that_takes_the_carrier": "By Löwdin's projections at x = 0.5 and one k-point, which can make like atoms differ, it has 43% on Sn1 (mostly s) and 5% on O4 (mostly p), and 4% on the half of the atoms that is furthest from the defect.", "bonds_and_near_distances_that_change_most_Å_from_-1_to_-2": ["O4–Sn1 2.095 → 2.355", "O8–Sn1 2.240 → 2.396", "O4–Hf5 2.284 → 2.140", "Hf3–H1 2.295 → 2.414", "O3–Sn1 2.043 → 2.152", "O10–Sn1 2.396 → 2.492"], "columns": "atom | place at x = 0, in Å from the defect's middle | move to x = 1, in Å | moments at x = 0 and 1, in μB | Bader charges likewise", "nearest_atoms": ["H1 | 1.32 -1.34 -0.83 | 0.08 -0.06 0.05 | 0.00 0.01 | -0.52 -0.52", "Sn1 | -1.32 1.34 0.83 | -0.06 -0.03 0.00 | 0.00 0.40 | 2.62 2.10", "O1 | -3.01 2.39 0.56 | -0.12 0.00 -0.03 | 0.00 0.08 | -1.35 -1.35", "Hf1 | 1.40 -3.32 -1.25 | 0.01 0.00 0.02 | 0.00 0.01 | 2.71 2.69", "O2 | -2.43 -0.19 1.60 | -0.01 -0.13 -0.01 | 0.00 0.06 | -1.35 -1.35", "O3 | 0.20 0.29 -0.03 | 0.04 -0.04 -0.08 | 0.00 0.07 | -1.37 -1.39", "Hf2 | 0.94 -1.29 1.21 | 0.01 0.00 -0.01 | 0.00 0.00 | 2.72 2.71", "O4 | -0.61 2.72 2.25 | 0.10 0.15 0.14 | 0.00 0.08 | -1.38 -1.38", "O5 | -0.41 -2.43 -0.27 | 0.00 0.01 -0.01 | 0.00 0.00 | -1.40 -1.40", "O6 | -2.03 0.62 -1.04 | -0.03 -0.01 -0.05 | 0.00 0.03 | -1.36 -1.36", "O7 | 2.77 -2.14 -2.22 | 0.01 -0.01 -0.01 | 0.00 0.00 | -1.35 -1.35", "O8 | -0.18 2.87 -0.34 | 0.08 0.07 -0.03 | 0.00 0.03 | -1.40 -1.39", "Hf3 | -0.76 -0.89 -1.69 | -0.01 0.01 -0.01 | 0.00 0.01 | 2.74 2.75", "O9 | 2.09 -2.92 0.67 | -0.01 -0.03 0.04 | 0.00 0.00 | -1.35 -1.35", "O10 | -0.09 0.20 2.54 | 0.04 -0.04 0.06 | 0.00 0.04 | -1.39 -1.39", "Hf4 | 1.40 1.72 -1.31 | -0.01 0.00 0.01 | 0.00 0.02 | 2.77 2.76", "Hf5 | -1.69 4.31 3.48 | 0.03 -0.01 0.00 | 0.00 0.01 | 2.76 2.76"]}, "curves_in_HSE06": {"columns": "x | Q in u½Å | the cell's energy in eV above its own minimum, of Sn_Hf–H_i(-1) | of Sn_Hf–H_i(-2). Brackets mark a point that the curve leaves out, as one charge's electrons are changing their state there or before it, and a dash one that wasn't obtained.", "points": ["-1.27 | -2.68 | 2.637 | –", "-0.97 | -2.05 | 1.430 | –", "-0.66 | -1.40 | 0.625 | –", "-0.35 | -0.74 | 0.160 | (0.986)", "0.00 | 0.00 | 0.000 | (0.706)", "0.25 | 0.53 | 0.074 | 0.440", "0.50 | 1.06 | 0.284 | 0.206", "0.75 | 1.59 | 0.613 | 0.053", "1.00 | 2.11 | 1.048 | 0.000", "1.41 | 2.98 | 1.955 | 0.143", "1.84 | 3.88 | 3.126 | 0.595", "2.29 | 4.85 | 4.558 | 1.389", "2.79 | 5.89 | 6.280 | 2.582"]}, "host_crystal": {"primitive_cell_Å": ["5.1136 0.0000 -0.0068", "0.0000 5.1816 0.0000", "-0.8647 0.0000 5.2237"], "supercell_matrix": [[-1, 2, -1], [1, 2, 1], [2, -1, -1]], "nearest_image_Å": 12.4, "means_over_directions_in_r²SCAN": {"optical_permittivity": 4.55, "static_permittivity": 17.6, "mean_longitudinal_optical_phonon_meV": 83}, "masses_of_one_band_and_valley_in_HSE06": {"electron": {"density_of_states": 1.6, "harmonic_mean": 1.3}, "hole": {"density_of_states": 3.1, "harmonic_mean": 2.7}}}, "notes_on_the_results": {"notes_with_values_in_HSE06_unless_they_name_another_method": ["This Sn_Hf–H_i(-2) lies 0.20 eV above the lowest that was found at that charge, and so is metastable. The level between the two charges' lowest states is at 5.00 eV from the valence band's edge.", "Sn_Hf–H_i(-2) is never the lowest charge (a negative U), by at least 0.32 eV: -1 and -3 are equal at 4.69 eV from the valence band's edge.", "In the search for starts this pair at -2 lay above its separated parts at every Fermi level, so there it isn't bound, and would last only while they can't move."]}, "run_times": ["HSE06 relaxation and search for lower electronic states in our DFT code, 4 runs (145 atoms): 30 to 41 s each on one H100.", "HSE06 in our DFT code: both charges' relaxations, the points of both curves, and the searches for lower electronic states (145 atoms): 206 s on one H100.", "HSE06 relaxation of the perfect supercell, and band edges in the primitive cell, in our DFT code (144 atoms): 19 s on one H200.", "HSE06 electron–phonon couplings with the band edges in our DFT code (145 atoms): 166 s on one H100.", "DD-r²SCAN in our DFT code: both charges' relaxations, the points of both curves, and the searches for lower electronic states (145 atoms): 253 s on one H100.", "DD-r²SCAN relaxation of the perfect supercell, and band edges in the primitive cell, in our DFT code (144 atoms): 17 s on one H200.", "HISS in our DFT code: both charges' relaxations, the points of both curves, and the searches for lower electronic states (145 atoms): 277 s on one H100.", "HISS relaxation of the perfect supercell, and band edges in the primitive cell, in our DFT code (144 atoms): 49 s on one H200.", "r²SCAN in our DFT code: both charges' relaxations, the points of both curves, and the searches for lower electronic states (145 atoms): 970 s on 32 vCPUs (Intel Xeon 6975P-C).", "r²SCAN relaxation of the perfect supercell, and band edges in the primitive cell, in our DFT code (144 atoms): 20 s on 32 vCPUs (AMD EPYC)."]}